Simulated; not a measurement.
{"film": "organosilicate glass (SiCOH) with one methyl group to each Si", "gas": "Ar", "method": "Plane-wave PAW DFT in VASP 6.6.1, at Γ, in fixed periodic cells with one neutral molecule or atom of the gas. The learned potential PET-MAD-S 1.6, with D3, proposed the sites and paths, and chose the optimiser's steps. Any structure here was then relaxed on r²SCAN+rVV10's own forces, with a cutoff of 400 eV and VASP's standard PAW datasets for most non-metals. Those settings also gave the vibrations, and leave multiple bonds such as N₂'s about 1% too long. Energies are single points at those structures, with more accurate datasets and a cutoff of 600 eV, in r²SCAN+rVV10, rev-vdW-DF2, PBE0-D3(BJ) and r²SCAN. The last lacks long-range dispersion, and any of them may prefer another site or path than the first's. Spin is assumed to be absent. Energies have no zero-point or thermal term, unless they say so.", "cells": "The film is modelled by 5 periodic cells, with no surface, which were chosen from 12 for a low energy and a wide gap. Each was built from chosen groups, with no dangling bond, by Wooten, Winer and Weaire's bond switching on our own rough springs, at a chosen 1.3 g/cm³, so its chemistry is assumed, and a deposited film has more defects. The learned potential PET-MAD-S 1.6 then relaxed each, with or without a brief anneal, and kept whichever of 70 or more local disturbances lowered it, and r²SCAN+rVV10 relaxed it to zero stress. This case tried 5 of them, with their atoms relaxed again in VASP.", "check_against_measurements": "This case has no verdict of its own. r²SCAN+rVV10's medians, with zero-point energy, were compared with measurements by marks that were set beforehand. Plain, melt-quenched amorphous SiO₂ passes, against silica glass. For He, Ne, H₂, O₂, Ar and N₂ the barriers to diffusion are off by 0.11 eV (14%) on average, and the permeabilities, at 200 to 1,000 °C, by a factor of 5. With Kr too, the permeabilities' activation energies are off by 0.16 eV (19%). Ar's barriers are too high, and O₂'s and N₂'s too low. SiO₂ of ordinary density that was built by bond switching is too open: its permeabilities are about 30 times too high, and their activation energies just miss their mark of 25%. A looser set of four barriers to diffusion, whose real films may differ from these cells, is off by 44%, and misses its mark of 35%. He's in amorphous ZrSiO₄ is within 1%, and water's is too low by under 10% in SiO₂ and by about a quarter in porous SiCOH, but H₂'s in hydrogenated carbon is six times too high. Against membranes that probably have pores or defects, with no mark, the activation energies of He and H₂ in SiC:H are six to eight times too high, and in the most methylated SiCOH, He's is about 20% too high and CO₂'s a third of the measured one. So a deposited film may pass a gas far more easily than these cells do.", "known_errors": "These are of the barrier to permeation in r²SCAN+rVV10, with percentages of the values' mean size. A case's cells scatter by 0.42 eV (37%) on average, as a standard deviation, so a median of five is itself rough. In cells of 22 films, nearly all of light elements, eight k-points or single points in a second code (our DFT code) each moved it by under 0.01 eV (under 1%) on average. Relaxing at the final settings moved it by 0.02 eV (1%), mostly through one cell that fell by a fifth. In the learned potential, eight copies of the cell with one molecule lowered it by 0.04 eV (3%) on average, and by up to 0.12 eV, in the 20 that converged. A harder search from another seed gave the same value, to 0.03 eV, in 24 of 28 cells, a lower one in two, a higher one in one, and no path in one. ", "film_alone": {"atoms_in_a_cell": {"Si": 22, "C": 22, "O": 33, "H": 66}, "density_g_per_cm3": 1.49, "median_gap_at_Γ_eV": {"r²SCAN+rVV10": 5.89, "rev-vdW-DF2": 5.12, "PBE0-D3(BJ)": 7.6, "r²SCAN": 6.04}}, "definitions": "A cell's path is the lowest that was found on which the gas can go on without end, in any one direction, through the periodic film. A window is a narrow place between two voids, and a top is a maximum of the energy along a path. The barrier to permeation is the highest top's energy minus the free gas's, and is negative where the whole path lies below that. The barrier to diffusion is that top's energy minus the cell's lowest site's, for a gas that has come to equilibrium among the sites. The gas has to stay whole, with no new covalent bond, though it may bind to a metal's ion, and H₂O, NH₃, HF and H₂ to any cation. Nothing here includes pinholes, cracks, grain boundaries, pores wider than a cell or transport after a reaction, any of which can carry far more in a real film. The potential searched the windows, dropping any hop in which the gas reacts, and it alone shows that a path joins up. DFT converged those of its tops that could be the highest, and their rivals, and then relaxed to both sides of the highest. A ring is a loop of the film's bonds at that top. The gas is followed in straight lines from the top to the minima on both sides, and may cross the smallest ring well before or after the top, which counts only if that ring is still whole. A larger ring is also named if one was found around the gas at the top. A top's lowest vibration is taken for the one along the path, and is left out. The gas's vibrations are harmonic, with the film held. One whose force constant is negative or under 0.05 eV/Å² is listed as soft, and is raised to that wherever it's used. The film's strain energy is that of its atoms as they stand, with the gas taken away, minus the relaxed film's. Two of the film's atoms count as bonded up to 0.33 Å beyond their covalent radii's sum, but not a metal to a metal, Si or Ge, nor two cations that only share an edge. A bond is listed as broken or made only if their distance also changes by more than 0.5 Å.", "cells_with_a_value": 5, "doubts": ["Some of these results are doubtful; see the notes after them."], "median_barrier_to_permeation_eV": {"rev-vdW-DF2": 0.34, "PBE0-D3(BJ)": 0.31, "r²SCAN": 0.44}, "methods_with_dispersion_agree_on_that": {"on_the_sign": true, "spread_eV": 0.09, "as_a_percent_of_r²SCAN+rVV10's": 36}, "median_barrier_to_diffusion_eV": {"r²SCAN+rVV10": 0.43, "rev-vdW-DF2": 0.52, "PBE0-D3(BJ)": 0.47, "r²SCAN": 0.47}, "r²SCAN+rVV10's_medians_with_the_gas's_zero-point_energy_eV": {"permeation": 0.26, "diffusion": 0.43}, "rough_permeability": {"about": "By transition-state theory at each cell's highest top alone: (kT/h) × (q_top/q_gas) × exp(−E/kT) × L²/(3V) ÷ RT. E is the barrier to permeation with no zero-point energy, L the path's repeat and V the cell's volume. q_top is the partition function of the gas's vibrations there, less the lowest, and q_gas the free ideal gas's in a unit volume, both from the bottoms of their wells. Every method takes r²SCAN+rVV10's vibrations. For a dilute gas, the flux through a film is this times the difference in pressure, divided by the thickness. It leaves out other paths and tops, tunnelling, the film's own motion and any change in the film on heating. It's therefore uncertain by a power of ten at best, and by many where the barrier is high, the film is cold or the cells differ.", "median_log10_of_mol_per_m_s_Pa": {"25 °C": {"r²SCAN+rVV10": -18.2, "rev-vdW-DF2": -19.7, "PBE0-D3(BJ)": -19.3, "r²SCAN": -21.5}, "200 °C": {"r²SCAN+rVV10": -16.6, "rev-vdW-DF2": -17.5, "PBE0-D3(BJ)": -17.2, "r²SCAN": -18.6}, "400 °C": {"r²SCAN+rVV10": -15.7, "rev-vdW-DF2": -16.4, "PBE0-D3(BJ)": -16.1, "r²SCAN": -17.1}}, "r²SCAN+rVV10's_in_each_cell": {"25 °C": [-18.3, -21.6, -17.6, -16.0, -18.2], "200 °C": [-16.6, -18.7, -16.2, -15.1, -16.6], "400 °C": [-15.7, -17.2, -15.4, -14.6, -15.7]}}, "by_cell": {"cell 1": {"search": "The potential tried 72 windows and relaxed 40 hops among 40 sites, in 22,665 force calls. The path repeats after 12.0 Å. DFT was run at 2 of its 9 tops, and at 4 of rival paths.", "highest_top": {"energy_above_the_free_gas_eV": {"r²SCAN+rVV10": 0.26, "rev-vdW-DF2": 0.34, "PBE0-D3(BJ)": 0.31, "r²SCAN": 0.45}, "r²SCAN+rVV10": {"zero-point_energy_above_the_free_gas's_eV": 0.01, "gas's_wavenumbers_per_cm": [80, 140], "nearest_contacts_Å": "Ar···H 2.64, Ar···H 2.74, Ar···H 2.76, Ar···H 2.76, Ar···H 2.80, Ar···H 2.81", "gas's_Bader_charge": -0.01, "from_its_centre_to_the_untouched_film's_nearest_atom_Å": 2.17, "film's_largest_move_Å": "H 1.12", "film's_strain_energy_eV": 0.28, "film's_bonds_changed": "none", "film's_atoms_within_4_Å_of_that_centre": "H 1.19 0.87 -2.19; H 0.85 -0.85 -2.47; H -1.43 0.04 2.36; H -0.18 -1.20 2.48; H 0.43 2.77 -0.08; H -1.91 -1.96 0.60; H -2.72 -0.67 -0.29; C 1.38 0.03 -2.86; C -0.76 -0.46 3.05; O 3.05 0.85 0.40; H -1.99 1.72 -1.85; C -2.87 -1.65 0.17; H 1.00 2.76 1.60; C 1.24 3.08 0.58; H -0.05 0.27 3.45; H -2.83 2.00 0.45; H -1.61 2.90 1.36; H 2.45 -0.18 -2.81; Si 2.88 2.43 0.05"}}, "barrier_to_diffusion_eV": {"r²SCAN+rVV10": 0.48, "rev-vdW-DF2": 0.52, "PBE0-D3(BJ)": 0.48, "r²SCAN": 0.48}, "the_step_across_that_top_in_r²SCAN+rVV10": {"gas's_move_Å": 4.7, "film's_largest_move_Å": 2.2, "smallest_ring_found_that_the_gas_passes_through": "our search found none, but can miss a large one", "top_above_the_minima_on_its_two_sides,_at_the_relaxations'_settings_eV": [0.48, 0.2]}}, "cell 2": {"search": "The potential tried 71 windows and relaxed 25 hops among 51 sites, in 17,576 force calls. The path repeats after 11.8 Å. DFT was run at 1 of its 5 tops, and at 1 of rival paths.", "highest_top": {"energy_above_the_free_gas_eV": {"r²SCAN+rVV10": 0.44, "rev-vdW-DF2": 0.58, "PBE0-D3(BJ)": 0.52, "r²SCAN": 0.66}, "r²SCAN+rVV10": {"zero-point_energy_above_the_free_gas's_eV": 0.02, "gas's_wavenumbers_per_cm": [110, 160], "nearest_contacts_Å": "Ar···H 2.56, Ar···H 2.65, Ar···H 2.66, Ar···H 2.67, Ar···H 2.74, Ar···H 2.77", "gas's_Bader_charge": -0.01, "from_its_centre_to_the_untouched_film's_nearest_atom_Å": 1.78, "film's_largest_move_Å": "H 1.60", "film's_strain_energy_eV": 0.33, "film's_bonds_changed": "none", "film's_atoms_within_4_Å_of_that_centre": "H 0.08 -0.84 -2.42; H 2.17 0.16 1.50; H 0.45 -2.56 0.57; H 1.43 0.31 -2.23; H -1.62 -2.16 -0.46; H -2.02 1.81 -0.59; H -1.68 -0.25 2.20; H -2.61 0.86 0.80; H -0.28 -1.26 2.60; O 0.17 2.37 1.74; C -2.41 1.87 0.43; C 0.97 -0.43 -2.90; H 2.13 -2.33 0.06; C 1.27 -3.01 0.00; C -1.18 -0.79 3.00; H 3.26 0.68 -0.13; C 2.14 0.41 2.56; H 0.95 -3.07 -1.04; H 0.13 2.99 -1.82; H 1.67 -0.42 3.09; Si -1.35 2.93 1.48; H 1.35 3.33 -0.57; H 1.70 -1.24 -3.02; Si 1.26 2.00 2.89; C -2.29 -3.02 -0.40; H -0.88 -0.07 3.76"}}, "barrier_to_diffusion_eV": {"r²SCAN+rVV10": 0.59, "rev-vdW-DF2": 0.71, "PBE0-D3(BJ)": 0.63, "r²SCAN": 0.63}, "the_step_across_that_top_in_r²SCAN+rVV10": {"gas's_move_Å": 1.0, "film's_largest_move_Å": 2.9, "top_above_the_minima_on_its_two_sides,_at_the_relaxations'_settings_eV": [0.4, 0.0]}}, "cell 3": {"search": "The potential tried 74 windows and relaxed 61 hops among 51 sites, in 30,994 force calls. The path repeats after 11.9 Å. DFT was run at 5 of its 6 tops, and at 5 of rival paths.", "highest_top": {"energy_above_the_free_gas_eV": {"r²SCAN+rVV10": 0.21, "rev-vdW-DF2": 0.34, "PBE0-D3(BJ)": 0.27, "r²SCAN": 0.41}, "r²SCAN+rVV10": {"it_is": "the highest of a few structures that were relaxed across the path, as no saddle converged near the proposed one", "zero-point_energy_above_the_free_gas's_eV": 0.01, "gas's_wavenumbers_per_cm": [90, 140], "nearest_contacts_Å": "Ar···H 2.67, Ar···H 2.67, Ar···O 2.97, Ar···O 3.01, Ar···H 3.09, Ar···H 3.17", "gas's_Bader_charge": -0.01, "from_its_centre_to_the_untouched_film's_nearest_atom_Å": 1.81, "film's_largest_move_Å": "H 1.76", "film's_strain_energy_eV": 0.31, "film's_bonds_changed": "none", "film's_atoms_within_4_Å_of_that_centre": "H 2.65 -0.01 -0.32; H -1.80 1.94 0.38; O 0.97 0.12 -2.80; O -2.10 -0.85 1.98; H 1.92 1.70 1.71; H 0.22 2.77 -1.53; O 1.28 -2.91 -0.13; H 0.77 2.91 1.13; H 1.85 2.51 -0.88; O -0.11 -2.54 2.07; H -1.45 -1.26 -2.76; C -2.59 1.84 1.13; Si -2.19 0.68 2.50; H 2.27 -0.37 2.51; O -0.78 1.05 3.21; C 3.35 -0.84 -0.42; C 1.29 2.75 -1.79; C 1.35 2.58 2.00; H -0.75 -2.77 -2.17; Si 2.57 -2.40 -1.00; C -0.77 -2.08 -3.01; Si 0.93 -1.42 -3.37; Si -1.65 -2.32 2.50; Si 1.65 1.54 -3.12; H -2.94 -2.22 -1.20; H -3.50 1.52 0.62; Si 0.95 -3.53 1.34; O 2.05 -2.28 -2.54"}}, "barrier_to_diffusion_eV": {"r²SCAN+rVV10": 0.42, "rev-vdW-DF2": 0.56, "PBE0-D3(BJ)": 0.47, "r²SCAN": 0.47}, "the_step_across_that_top_in_r²SCAN+rVV10": {"gas's_move_Å": 2.1, "film's_largest_move_Å": 1.6, "smallest_ring_found_that_the_gas_passes_through": "our search found none, but can miss a large one", "top_above_the_minima_on_its_two_sides,_at_the_relaxations'_settings_eV": [0.1, 0.0]}}, "cell 4": {"search": "The potential tried 72 windows and relaxed 20 hops among 37 sites, in 11,315 force calls. The path repeats after 12.4 Å. DFT was run at 2 of its 5 tops, and at 0 of rival paths.", "highest_top": {"energy_above_the_free_gas_eV": {"r²SCAN+rVV10": 0.14, "rev-vdW-DF2": 0.22, "PBE0-D3(BJ)": 0.18, "r²SCAN": 0.31}, "r²SCAN+rVV10": {"it_is": "a converged saddle", "zero-point_energy_above_the_free_gas's_eV": 0.01, "gas's_wavenumbers_per_cm": [60, 130], "nearest_contacts_Å": "Ar···H 2.63, Ar···H 2.69, Ar···H 2.72, Ar···H 2.86, Ar···H 3.01, Ar···H 3.09", "gas's_Bader_charge": -0.01, "from_its_centre_to_the_untouched_film's_nearest_atom_Å": 1.87, "film's_largest_move_Å": "H 1.40", "film's_strain_energy_eV": 0.2, "film's_bonds_changed": "none", "film's_atoms_within_4_Å_of_that_centre": "H 0.55 2.51 -0.52; H -1.12 -2.44 0.15; H 1.13 -2.07 1.36; H -1.21 2.56 -0.38; H -0.11 -2.72 -1.28; H 0.60 1.37 2.71; H 0.72 -1.15 2.83; H -0.29 -1.30 -2.86; C -0.34 3.07 -0.81; C -0.97 -3.09 -0.72; H 1.24 -0.42 -3.06; H 3.09 0.70 1.08; C 1.42 -1.87 2.40; C 0.35 -0.79 -3.58; H -1.59 -0.55 3.39; H -1.86 -3.02 -1.35; H 0.04 3.02 2.42; O -0.84 1.79 -3.33; C 0.72 2.41 3.03; H 2.06 -2.77 -1.92; H -1.87 1.21 3.30"}}, "barrier_to_diffusion_eV": {"r²SCAN+rVV10": 0.32, "rev-vdW-DF2": 0.38, "PBE0-D3(BJ)": 0.33, "r²SCAN": 0.33}, "the_step_across_that_top_in_r²SCAN+rVV10": {"gas's_move_Å": 4.8, "film's_largest_move_Å": 0.5, "smallest_ring_found_that_the_gas_passes_through": "our search found none, but can miss a large one", "top_above_the_minima_on_its_two_sides,_at_the_relaxations'_settings_eV": [0.31, 0.2]}}, "cell 5": {"search": "The potential tried 72 windows and relaxed 34 hops among 52 sites, in 19,458 force calls. The path repeats after 11.8 Å. DFT was run at 4 of its 8 tops, and at 2 of rival paths.", "highest_top": {"energy_above_the_free_gas_eV": {"rev-vdW-DF2": 0.31, "PBE0-D3(BJ)": 0.31, "r²SCAN": 0.44}, "r²SCAN+rVV10": {"it_is": "a converged saddle", "zero-point_energy_above_the_free_gas's_eV": 0.01, "gas's_wavenumbers_per_cm": [90, 140], "nearest_contacts_Å": "Ar···H 2.53, Ar···H 2.62, Ar···H 2.66, Ar···H 2.80, Ar···H 2.93, Ar···H 2.99", "gas's_Bader_charge": -0.01, "from_its_centre_to_the_untouched_film's_nearest_atom_Å": 1.66, "film's_largest_move_Å": "H 1.01", "film's_strain_energy_eV": 0.22, "film's_bonds_changed": "none", "film's_atoms_within_4_Å_of_that_centre": "H -0.36 -0.61 -2.42; H -2.21 1.27 0.62; H 0.78 -0.12 2.54; H -0.81 2.09 -1.67; H -0.89 0.43 2.75; H 2.74 -0.33 1.14; O 2.33 1.38 -1.36; O -1.45 -2.32 1.41; C -0.15 -0.30 3.07; H 2.32 1.28 1.75; H 1.09 -1.61 -2.53; C 0.03 -1.56 -2.80; H -0.49 -2.37 -2.28; C -0.07 2.89 -1.77; H 0.08 3.33 -0.78; C 3.12 0.69 1.28; Si -0.74 -2.02 2.85; C -3.24 1.52 0.38; Si 1.52 2.25 -2.46; H -3.59 0.80 -0.37; H -2.67 -2.24 -1.36; Si 3.61 1.43 -0.34"}}, "barrier_to_diffusion_eV": {"rev-vdW-DF2": 0.46, "PBE0-D3(BJ)": 0.45}, "the_step_across_that_top_in_r²SCAN+rVV10": {"gas's_move_Å": 0.0}}}, "notes_on_the_results": {"doubts": ["Across cell 5's highest top the gas's centre moves only 0.0 Å, so there it only turns or shifts, and a lower path may avoid that.", "In cell 5, r²SCAN+rVV10 confirmed no saddle at 1 of the path's tops, and slid well aside and below the proposal there, so the value may be too low."]}, "run_times": ["r²SCAN+rVV10 relaxation and vibrations of the free gas, in VASP (1 atoms): 98 s on 16 vCPUs (Intel Xeon).", "single points in r²SCAN+rVV10, then rev-vdW-DF2, then r²SCAN, then PBE0-D3(BJ), in VASP, 16 runs (1 to 144 atoms): 177 to 2,383 s each on 16 vCPUs (AMD EPYC, Intel Xeon).", "r²SCAN+rVV10 relaxation of the film alone, in VASP, 13 runs (143 atoms): 229 to 782 s each on 16 vCPUs (AMD EPYC, Intel Xeon).", "the search for sites and paths with the learned potential PET-MAD-S 1.6, 5 runs (144 atoms): 2,156 to 5,575 s each on 16 vCPUs (AMD EPYC, Intel Xeon).", "r²SCAN+rVV10 relaxation of the gas at a site, in VASP, 20 runs (144 atoms): 166 to 762 s each on 16 vCPUs (AMD EPYC, Intel Xeon).", "r²SCAN+rVV10 search for the saddle at a top, in VASP, 26 runs (144 atoms): 294 to 1,358 s each on 16 vCPUs (AMD EPYC, Intel Xeon).", "r²SCAN+rVV10 relaxations from both sides of the highest top, in VASP, 5 runs (144 atoms): 648 to 1,273 s each on 16 vCPUs (AMD EPYC, Intel Xeon).", "single points in r²SCAN+rVV10, in VASP, 10 runs (143 atoms): 217 to 458 s each on 16 vCPUs (AMD EPYC, Intel Xeon).", "r²SCAN+rVV10 vibrations of the gas in the held film, in VASP, 10 runs (144 atoms): 332 to 753 s each on 16 vCPUs (AMD EPYC, Intel Xeon)."]}